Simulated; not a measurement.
{"formula": "Bi4MgO8", "space_group": "P1", "property": "electric field gradients and quadrupole couplings", "method": {"name": "r²SCAN", "program": "dft", "known_error": "In our tests on 74 crystals, 83 quadrupole couplings of various elements lay typically 10% from the measured ones, and within 25% four times in five, though small ones can be far off."}, "notes": ["The gradients are for atoms at rest. Vzz is the tensor's principal value of largest size. A coupling is the size of eQVzz/h, for the isotope's tabulated quadrupole moment Q (Stone, IAEA, INDC(NDS)-0833, 2021, and for Bi arXiv:2503.19488). A site's number counts its element's sites in the structure's order. The gradients are calculated with harder PAW data than usual, which can change the gradients at elements other than Bi by about a tenth.", "Spin–orbit coupling is left out, which can move the gradients at and beside Bi. In our tests it moved some heavy elements' by next to nothing, and Bi's in Bi₂Se₃ by over half.", "The remaining notes are on the crystal's structure and ground state.", "The gap in r²SCAN is typically 20 to 30% too narrow, by our tests."], "caution": "Some of these results are doubtful; see the notes after them.", "structure": {"cell": {"a": 5.727, "b": 6.18, "c": 6.468, "alpha": 107.2, "beta": 89.02, "gamma": 111.44}, "sites": [["Bi", "1a", 0, 0, 0], ["Bi", "1a", 0.2276, 0.4653, 0.6686], ["Bi", "1a", 0.4481, 0.9224, 0.2748], ["Bi", "1a", 0.7854, 0.5751, 0.418], ["Mg", "1a", 0.6563, 0.3473, 0.9085], ["O", "1a", 0.2316, 0.7715, 0.9631], ["O", "1a", 0.1725, 0.678, 0.4337], ["O", "1a", 0.2148, 0.144, 0.3088], ["O", "1a", 0.2825, 0.2472, 0.8786], ["O", "1a", 0.7888, 0.8629, 0.7025], ["O", "1a", 0.7382, 0.7039, 0.0953], ["O", "1a", 0.8313, 0.3641, 0.6438], ["O", "1a", 0.7713, 0.2083, 0.1083]], "relaxed_in": "r²SCAN", "starting_structure": "a calculated one from the Materials Project"}, "values": {"sites": {"Bi1": {"Vzz_1e21_V_per_m2": 21.9, "asymmetry": 0.6, "Vzz_axis": "at 82° to its shortest bond (to O)", "isotope": "209Bi", "quadrupole_coupling_size_MHz": 223, "highest_NQR_line_MHz": 36.1}, "Bi2": {"Vzz_1e21_V_per_m2": -49.0, "asymmetry": 0.34, "Vzz_axis": "at 14° to its shortest bond (to O)", "isotope": "209Bi", "quadrupole_coupling_size_MHz": 500, "highest_NQR_line_MHz": 82.5}, "Bi3": {"Vzz_1e21_V_per_m2": -40.0, "asymmetry": 0.2, "Vzz_axis": "at 32° to its shortest bond (to O)", "isotope": "209Bi", "quadrupole_coupling_size_MHz": 408, "highest_NQR_line_MHz": 67.8}, "Bi4": {"Vzz_1e21_V_per_m2": -56.8, "asymmetry": 0.67, "Vzz_axis": "at 18° to its shortest bond (to O)", "isotope": "209Bi", "quadrupole_coupling_size_MHz": 579, "highest_NQR_line_MHz": 92.9}, "Mg": {"Vzz_1e21_V_per_m2": 1.35, "asymmetry": 0.46, "isotope": "25Mg", "quadrupole_coupling_size_MHz": 6.5, "highest_NQR_line_MHz": 1.88}, "O1": {"Vzz_1e21_V_per_m2": -9.96, "asymmetry": 0.24, "isotope": "17O", "quadrupole_coupling_size_MHz": 6.17, "highest_NQR_line_MHz": 1.83}, "O2": {"Vzz_1e21_V_per_m2": -7.83, "asymmetry": 0.79, "isotope": "17O", "quadrupole_coupling_size_MHz": 4.85, "highest_NQR_line_MHz": 1.33}, "O3": {"Vzz_1e21_V_per_m2": 9.37, "asymmetry": 0.97, "isotope": "17O", "quadrupole_coupling_size_MHz": 5.8, "highest_NQR_line_MHz": 1.54}, "O4": {"Vzz_1e21_V_per_m2": 10.0, "asymmetry": 0.62, "isotope": "17O", "quadrupole_coupling_size_MHz": 6.2, "highest_NQR_line_MHz": 1.75}, "O5": {"Vzz_1e21_V_per_m2": 12.2, "asymmetry": 0.43, "isotope": "17O", "quadrupole_coupling_size_MHz": 7.57, "highest_NQR_line_MHz": 2.2}, "O6": {"Vzz_1e21_V_per_m2": 8.11, "asymmetry": 0.07, "isotope": "17O", "quadrupole_coupling_size_MHz": 5.02, "highest_NQR_line_MHz": 1.51}, "O7": {"Vzz_1e21_V_per_m2": 7.12, "asymmetry": 0.97, "isotope": "17O", "quadrupole_coupling_size_MHz": 4.41, "highest_NQR_line_MHz": 1.17}, "O8": {"Vzz_1e21_V_per_m2": 8.91, "asymmetry": 0.36, "isotope": "17O", "quadrupole_coupling_size_MHz": 5.52, "highest_NQR_line_MHz": 1.62}}}, "ground_state": {"method": "r²SCAN", "program": "dft", "energy_above_hull_meV_per_atom": 101, "magnetic_order": "none"}, "notes_on_the_results": {"notes": ["By Löwdin's projections, Bi2's p orbital along the axis of Vzz holds 0.64 electrons, and the two across it 0.52 each on average; Bi3's p orbital along the axis of Vzz holds 0.62 electrons, and the two across it 0.53 each on average; Bi4's p orbital along the axis of Vzz holds 0.68 electrons, and the two across it 0.55 each on average. These counts move charge from anions to cations, so they compare only between sites with like neighbours, and to about 0.03 electron. In our tests an imbalance of under 0.2 electron followed the gradient poorly.", "Where the asymmetry is near 1, Vzz's sign and axis say little.", "The remaining notes are on the crystal's structure and ground state.", "The crystal's relaxation moved far from the starting structure.", "Another structure of this formula, one from the Materials Project in space group P-1, lies 12 meV per atom below the crystal."]}, "run_times": {"this_property": ["r²SCAN single point with electric field gradients (13 atoms, 210 k-points, 800 eV cutoff): 41 s on 16 vCPUs (AMD EPYC).", "r²SCAN single point (13 atoms, 210 k-points): 22 s on 16 vCPUs (AMD EPYC).", "Together these used 17 vCPU-minutes."]}}